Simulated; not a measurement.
{"formula": "HfGeSe6", "space_group": "C2/m", "property": "electric field gradients and quadrupole couplings", "method": {"name": "r²SCAN+rVV10", "program": "dft", "known_error": "In our tests on 74 crystals, 83 quadrupole couplings of various elements lay typically 10% from the measured ones, and within 25% four times in five, though small ones can be far off."}, "notes": ["The gradients are for atoms at rest. Vzz is the tensor's principal value of largest size. A coupling is the size of eQVzz/h, for the isotope's tabulated quadrupole moment Q (Stone, IAEA, INDC(NDS)-0833, 2021). A site's number counts its element's sites in the structure's order.", "Spin–orbit coupling is left out, which can move the gradients at and beside Hf. In our tests it moved some heavy elements' by next to nothing, and Bi's in Bi₂Se₃ by over half."], "caution": "Some of these results are doubtful; see the notes after them.", "values": {"sites": {"Hf": {"Vzz_1e21_V_per_m2": 0.97, "asymmetry": 0.52, "isotope": "177Hf", "quadrupole_coupling_size_MHz": 79.3, "highest_NQR_line_MHz": 16.5}, "Ge": {"Vzz_1e21_V_per_m2": -13.6, "asymmetry": 0.24, "Vzz_axis": "towards a neighbouring Hf", "isotope": "73Ge", "quadrupole_coupling_size_MHz": 64.3, "highest_NQR_line_MHz": 10.7}, "Se1": {"Vzz_1e21_V_per_m2": -55.6, "asymmetry": 0.08}, "Se2": {"Vzz_1e21_V_per_m2": 42.8, "asymmetry": 0.04}, "Se3": {"Vzz_1e21_V_per_m2": 57.0, "asymmetry": 0.07}, "Se4": {"Vzz_1e21_V_per_m2": -50.5, "asymmetry": 0.2}, "Se5": {"Vzz_1e21_V_per_m2": 7.16, "asymmetry": 0.84}, "Se6": {"Vzz_1e21_V_per_m2": -10.9, "asymmetry": 0.88}}}, "structure": {"cell": {"a": 13.458, "b": 3.66, "c": 16.571, "beta": 104.13}, "sites": [["Hf", "4i", 0.2442, 0, 0.2493], ["Ge", "4i", 0.2144, 0, 0.408], ["Se", "4i", 0.1078, 0, 0.0969], ["Se", "4i", 0.1146, 0, 0.6691], ["Se", "4i", 0.1543, 0, 0.8186], ["Se", "4i", 0.3383, 0, 0.9866], ["Se", "4i", 0.3717, 0, 0.5326], ["Se", "4i", 0.4039, 0, 0.7613]], "relaxed_in": "r²SCAN+rVV10", "starting_structure": "a guess, made by putting other elements into a known structure and scaling its cell"}, "ground_state": {"method": "r²SCAN+rVV10", "program": "dft", "energy_above_hull_meV_per_atom": 105, "magnetic_order": "none"}, "notes_on_the_results": {"notes": ["By Löwdin's projections, Ge's p orbital along the axis of Vzz holds 0.89 electrons, and the two across it 0.64 each on average. These counts move charge from anions to cations, so they compare only between sites with like neighbours, and to about 0.03 electron. In our tests such counts followed large changes of a gradient, but not always those of about 10%.", "Where the asymmetry is near 1, Vzz's sign and axis say little.", "The remaining notes are on the crystal's structure and ground state.", "The crystal's relaxation moved far from the starting structure.", "In r²SCAN+rVV10, a gap as narrow as this crystal's is often half the real one, or less."]}, "run_times": {"this_property": ["r²SCAN+rVV10 single point with electric field gradients (16 atoms, 108 k-points): 19 s on 16 vCPUs (AMD EPYC).", "r²SCAN+rVV10 single point (16 atoms, 108 k-points): 28 s on 16 vCPUs (AMD EPYC).", "Together these used 13 vCPU-minutes."]}}